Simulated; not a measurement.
{"guest": "Br", "face": "NiSi₂(111)", "about": "Br in place of Si, from the face inwards. That bears on whether it gathers at the face of a growing film of NiSi2, or is buried in it. The face was cut from the crystal with a = 5.44 Å, with Si outermost.", "method": "Plane-wave PAW DFT in VASP 6.6.1, with its usual datasets at 450 eV. rev-vdW-DF2 made the structures, from the proposals of the learned potential PET-MAD. RPBE, BEEF-vdW and r²SCAN+rVV10 are single points on those, with all lengths scaled to each one's own lattice. The face is an ideal one, in a small cell with no other defect, and energies are electronic unless they say otherwise. The slab is Ni16Si32, 10.9 Å thick with its lowest 16 atoms held, in a cell of 0.51 nm² by 24.5 Å. Its k-mesh is 3×3 for structures and 5×5 for energies, which are extrapolated from a Gaussian smearing of 0.2 eV, and have a dipole correction. The slab's runs have no spin, and each state was tested for a magnet from one start in rev-vdW-DF2. Against rev-vdW-DF2's, lengths are +0.8% in RPBE, +0.3% in BEEF-vdW, -1.0% in r²SCAN+rVV10. The guest is counted from HBr less ½ H2, in the gas, and the atom that it replaces from solid Si, which needn't be in equilibrium with this compound.", "search": "One Si atom was replaced in each of 4 of its planes. At each site, PET-MAD relaxed 32 starts up to 1.5 Å off the site, and DFT the lowest one or two that stayed within 2.4 Å of it and left the other atoms on theirs. Any structure in which whole planes of the film had slid was set aside, even if lower, since these values are for the unfaulted film. The guest may be lower between the atoms, on top of the face, or where a neighbour has filled the site, none of which is sought here, and nor is any barrier.", "known_errors": ["Our check against measurements, mostly quoted ones, had only lone atoms in pure metals, with no halogen and only two on a lattice site. It added the interstitials' zero-point energies. For the deepest H's energy against the enthalpy of solution in the bulk, in 14 cases (H), rev-vdW-DF2 was off by a mean 0.11 eV (24% of their mean size), and by 21% in the changes between them, which met our mark. The first figure is 42% in RPBE, 52% in BEEF-vdW and 23% in r²SCAN+rVV10. For the face's state against the deepest, beside the enthalpy of segregation, in 15 cases (C, S, Si and H), rev-vdW-DF2 was off by a mean 0.29 eV (23% of their mean size), and by 56% in the changes between them, which missed our mark. The first figure is 25% in RPBE, 25% in BEEF-vdW and 30% in r²SCAN+rVV10. Those on a lattice site were off by 0.70 eV (50%) and 0.75 eV (79%), against measurements that we had marked beforehand as weak.", "In random samples, the differences between a case's states and tops moved by a mean 0.01 eV (1% of their mean size) and at most 0.10 eV, in 174 cases, with two more k-points each way in rev-vdW-DF2. Lone atoms' formation energies then moved by a mean 0.01 eV (1% of their mean size) and at most 0.14 eV, in 171 cases. The Bader charges' grid wasn't tested.", "Our DFT code, a second code with its own datasets, differed on the energies between states and tops by a mean 0.02 eV (1% of their mean size) and at most 0.14 eV, in 122 cases, and in r²SCAN+rVV10 by a mean 0.02 eV (1% of their mean size) and at most 0.15 eV, in 122 cases. It didn't repeat the formation energies.", "On lattice sites, a larger slab moved those differences in rev-vdW-DF2 by a mean 0.11 eV (13% of their mean size) and at most 0.53 eV, in 18 cases, and the formation energies by a mean 0.09 eV (5% of their mean size) and at most 0.59 eV, in 20 cases.", "Between the atoms, a larger slab moved those differences in rev-vdW-DF2 by a mean 0.08 eV (4% of their mean size) and at most 0.37 eV, in 9 cases, and the formation energies by a mean 0.05 eV (4% of their mean size) and at most 0.20 eV, in 9 cases.", "With three times the starts, on the same potential, 1 of 119 states and 1 of 15 tops were new or over 0.05 eV lower."], "sites": [{"site_under_the_outermost_atoms_Å": 0.0, "the_guest_lies": "beside or over the vacancy, rather than in it", "formation_energy_eV": {"rev-vdW-DF2": -0.17, "RPBE": 0.29, "BEEF-vdW": -0.12, "r²SCAN+rVV10": -0.02, "range": "0.46 eV, 307% of their mean size", "signs": "differ"}, "energy_over_that_at_4.6_Å_eV": {"rev-vdW-DF2": -3.27, "RPBE": -3.43, "BEEF-vdW": -3.53, "r²SCAN+rVV10": -3.95, "range": "0.68 eV, 19% of their mean size", "signs": "agree"}, "in_rev-vdW-DF2": {"move_off_the_site_Å": 1.16, "height_over_the_clean_face's_outermost_atoms_Å": 1.04, "nearest_neighbours_Å": {"Ni": [2.59, 2.59], "Si": [3.08]}, "bader_charge_e": -0.4, "largest_move_of_a_film_atom_Å": 0.14, "it_and_its_neighbours_Å": "Br 0.00 0.00 1.04; Ni 1.86 0.58 -0.67; Ni -1.86 0.58 -0.67; Si 0.00 1.77 -1.47"}}, {"site_under_the_outermost_atoms_Å": 1.4, "the_guest_lies": "beside or over the vacancy, rather than in it", "formation_energy_eV": {"rev-vdW-DF2": 2.91, "RPBE": 3.46, "BEEF-vdW": 3.17, "r²SCAN+rVV10": 3.56, "range": "0.65 eV, 20% of their mean size", "signs": "agree"}, "energy_over_that_at_4.6_Å_eV": {"rev-vdW-DF2": -0.19, "RPBE": -0.25, "BEEF-vdW": -0.24, "r²SCAN+rVV10": -0.37, "range": "0.18 eV, 69% of their mean size", "signs": "agree"}, "in_rev-vdW-DF2": {"move_off_the_site_Å": 1.61, "height_over_the_clean_face's_outermost_atoms_Å": 0.17, "nearest_neighbours_Å": {"Ni": [2.41, 2.41, 2.47], "Si": [2.61, 2.64, 2.65]}, "bader_charge_e": -0.4, "largest_move_of_a_film_atom_Å": 0.59, "it_and_its_neighbours_Å": "Br 0.00 0.00 0.17; Ni 1.92 -1.23 -0.63; Ni -0.09 2.28 -0.62; Ni -2.03 -1.17 -0.62; Si 2.23 1.33 0.35; Si -0.08 -2.64 0.19; Si -2.33 1.26 0.19"}}, {"site_under_the_outermost_atoms_Å": 3.0, "the_guest_lies": "in the site", "formation_energy_eV": {"rev-vdW-DF2": 3.0, "RPBE": 3.62, "BEEF-vdW": 3.3, "r²SCAN+rVV10": 3.78, "range": "0.78 eV, 23% of their mean size", "signs": "agree"}, "energy_over_that_at_4.6_Å_eV": {"rev-vdW-DF2": -0.09, "RPBE": -0.1, "BEEF-vdW": -0.11, "r²SCAN+rVV10": -0.15, "range": "0.06 eV, 53% of their mean size", "signs": "agree"}, "in_rev-vdW-DF2": {"move_off_the_site_Å": 0.12, "height_over_the_clean_face's_outermost_atoms_Å": -3.16, "nearest_neighbours_Å": {"Ni": [2.42, 2.42, 2.42, 2.68], "Si": [2.77, 2.77, 2.77]}, "bader_charge_e": -0.34, "largest_move_of_a_film_atom_Å": 0.24, "it_and_its_neighbours_Å": "Br 0.00 0.00 -3.16; Ni -2.02 1.17 -3.78; Ni 0.00 -2.33 -3.78; Ni 2.02 1.17 -3.78; Ni 0.00 0.00 -0.48; Si -2.03 -1.17 -4.64; Si 2.03 -1.17 -4.64; Si 0.00 2.34 -4.64"}}, {"site_under_the_outermost_atoms_Å": 4.6, "the_guest_lies": "in the site", "formation_energy_eV": {"rev-vdW-DF2": 3.1, "RPBE": 3.71, "BEEF-vdW": 3.41, "r²SCAN+rVV10": 3.93, "range": "0.83 eV, 23% of their mean size", "signs": "agree"}, "in_rev-vdW-DF2": {"move_off_the_site_Å": 0.13, "height_over_the_clean_face's_outermost_atoms_Å": -4.48, "nearest_neighbours_Å": {"Ni": [2.44, 2.44, 2.44, 2.54], "Si": [2.84, 2.84, 2.84, 2.88, 2.88, 2.88]}, "bader_charge_e": -0.32, "largest_move_of_a_film_atom_Å": 0.23, "it_and_its_neighbours_Å": "Br 0.00 0.00 -4.48; Ni -2.00 -1.16 -3.69; Ni 2.00 -1.15 -3.69; Ni 0.00 2.31 -3.69; Ni 0.00 0.00 -7.02; Si -2.01 1.16 -2.83; Si 0.00 -2.32 -2.83; Si 2.01 1.16 -2.83; Si -2.00 -1.16 -6.19; Si 0.00 2.31 -6.19; Si 2.00 -1.16 -6.19"}}], "doubts": ["Some of these results are doubtful; see the notes after them."], "notes_on_the_results": {"doubts": ["The state at 0.0 Å isn't the lowest that was found. A structure with the guest over 2.4 Å from the site lies 0.22 eV lower, in rev-vdW-DF2 on the structures' mesh, and such structures weren't sought for themselves.", "The state at 1.4 Å isn't the lowest that was found. A structure with the guest over 2.4 Å from the site lies 2.77 eV lower, in rev-vdW-DF2 on the structures' mesh, and such structures weren't sought for themselves."]}, "run_times": ["rev-vdW-DF2 single points on a crystal at several volumes in VASP, 2 runs (2 to 3 atoms): 395 to 471 s each on 16 vCPUs (AMD EPYC).", "RPBE single points on a crystal at several volumes in VASP, 2 runs (2 to 3 atoms): 23 to 51 s each on 16 vCPUs (AMD EPYC).", "BEEF-vdW single points on a crystal at several volumes in VASP, 2 runs (2 to 3 atoms): 395 to 430 s each on 16 vCPUs (AMD EPYC).", "r²SCAN+rVV10 single points on a crystal at several volumes in VASP, 2 runs (2 to 3 atoms): 172 to 367 s each on 16 vCPUs (AMD EPYC).", "a search with the learned potential PET-MAD, 5 runs (48 atoms): 31 to 96 s each on 16 vCPUs (AMD EPYC).", "rev-vdW-DF2 relaxation of a slab in VASP, with the learned potential PET-MAD choosing the steps, 11 runs (48 atoms): 282 to 494 s each on 16 vCPUs (AMD EPYC, Intel Xeon).", "rev-vdW-DF2 single point on a slab in VASP, with Bader's charges by critic2, 5 runs (48 atoms): 311 to 459 s each on 16 vCPUs (AMD EPYC, Intel Xeon).", "RPBE, BEEF-vdW and r²SCAN+rVV10 single points on a slab in VASP, 5 runs (48 atoms): 1,369 to 2,325 s each on 16 vCPUs (AMD EPYC, Intel Xeon).", "rev-vdW-DF2 test for spin in VASP, 5 runs (48 atoms): 600 to 2,272 s each on 16 vCPUs (AMD EPYC, Intel Xeon).", "rev-vdW-DF2 relaxation of a molecule, and its single points in four functionals, in VASP, 2 runs (2 atoms): 132 to 145 s each on 16 vCPUs (AMD EPYC)."]}